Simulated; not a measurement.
{"formula": "YGeSi", "space_group": "Cmcm", "property": "plasma frequency and Fermi velocity", "method": {"name": "r²SCAN", "program": "The DFT code and BoltzTraP2 26.3.1", "known_error": "In our tests on 28 metals, its plasma frequencies missed the measured ones by 13% in the median and were mostly too high, most of all in the magnets Fe and FeSn, at 1.7 and 2.6 times the measured."}, "notes": ["BoltzTraP2 interpolated the bands from 675 irreducible k-points. The sums over the Fermi surface are at 300 K, without spin–orbit coupling. The plasma frequency is Drude's, unscreened. All electrons are taken to have one mean free path λ, which isn't calculated. Correlations that make electrons heavier are left out."], "structure": {"cell": {"a": 3.943, "b": 16.675, "c": 3.814}, "sites": [["Y", "4c", 0, 0.1053, 0.25], ["Ge", "4c", 0, 0.7453, 0.25], ["Si", "4c", 0, 0.4584, 0.25]], "relaxed_in": "r²SCAN", "starting_structure": "a calculated one from the Alexandria database"}, "values": {"plasma_frequency_eV": 5.27, "rms_fermi_velocity_1e5_m_per_s": 7.28, "resistivity_times_mean_free_path_1e-16_ohm_m2": 14.3, "lowest_plasma_frequency_eV": 2.62, "highest_plasma_frequency_eV": 6.51, "resistivity_times_mean_free_path_along_best_axis_1e-16_ohm_m2": 9.81, "resistivity_times_mean_free_path_along_worst_axis_1e-16_ohm_m2": 37.8}, "ground_state": {"method": "r²SCAN", "program": "dft", "energy_above_hull_meV_per_atom": 68, "magnetic_order": "none"}, "notes_on_the_results": {"notes": ["The plasma frequency is 6.51 eV along c, 5.83 along a and 2.62 along b, with a root mean square of 5.27. On their own k-mesh, these sums have 0.42 states per eV and atom at the Fermi level.", "The resistivity times λ is 9.81 × 10⁻¹⁶ Ω m² along c, 12.3 along a and 37.8 along b, with a harmonic mean of 14.3."]}, "run_times": {"this_property": ["r²SCAN single point with band energies (6 atoms, 360 k-points, bands at 110 k-points): 9 s on 4 vCPUs (Intel Xeon).", "r²SCAN single point with band energies, 4 runs (6 atoms, 360 k-points): from 7 s (bands at 320 k-points) to 12 s (bands at 675 k-points) on 16 vCPUs (AMD EPYC), summing to 35 s.", "BoltzTraP2, band interpolation and Boltzmann transport, 3 runs (6 atoms, 4 bands): from 7 s (292 irreducible k-points) to 8 s (675 irreducible k-points) on 4 vCPUs (AMD EPYC), summing to 23 s.", "Together these used 11 vCPU-minutes."]}}